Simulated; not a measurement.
{"series": "Ions by the loss of OtBu from SnClₙ(OtBu), in the gas", "what_changes": "the number of Cl ligands, n", "about": "These values are gathered from the members' own records, and the series may have further members that aren't given here. A pair of members is compared in the methods that have both. The methods disagree on it if two put it in opposite orders, each by more than any stated margin, and it's otherwise too close to tell if one is within that margin. Signs are counted likewise. A percentage is null where the mean size is within the margin. Agreement between methods doesn't show that they're right.", "quantities": [{"quantity": "the threshold at 0 K of dissociative attachment, with the electron on what is lost, in eV", "methods_and_checks": ["A threshold is the least energy that an electron has to bring for the parts at rest, with no barrier or resonance calculated, and a negative one means that the step gives out energy. Single points in PySCF, in a triple-zeta basis with diffuse functions (quadruple zeta for CCSD(T)), on ωB97X-D3(BJ) structures, with a shared spin–orbit shift and, unless the value is vertical, zero-point energy. A member may never have been made. Each ion has the lowest form that any start reached. Other isomers weren't searched for, and may lie lower. Thresholds of attachment aren't checked against measurements."], "members": [{"member": "e⁻ + Sn(OtBu) → Sn + OtBu⁻", "note": "One determinant may give only part of the spin–orbit lowering of the free Sn, so thresholds that produce it may be too high.", "ωB97M-V": 1.43, "PBE0-D3(BJ)": 1.46, "r²SCAN-D4": 1.46, "B2GP-PLYP-D3(BJ)": 1.52, "CCSD(T)": 1.42}, {"member": "e⁻ + SnCl2(OtBu) → SnCl2 + OtBu⁻", "ωB97M-V": -0.36, "PBE0-D3(BJ)": -0.29, "r²SCAN-D4": -0.26, "B2GP-PLYP-D3(BJ)": -0.37}, {"member": "e⁻ + SnCl3(OtBu) → SnCl3 + OtBu⁻", "ωB97M-V": 1.41, "PBE0-D3(BJ)": 1.33, "r²SCAN-D4": 1.23, "B2GP-PLYP-D3(BJ)": 1.45}], "agreement": {"margin": 0.05, "all methods": {"on_each_member's_sign": {"agree": 3, "disagree": 0}, "on_each_pair's_order": {"agree": 2, "disagree": 0, "too_close_to_tell": 1}}, "PBE0-D3(BJ) against ωB97M-V": {"on_each_member's_sign": {"agree": 3, "disagree": 0}, "on_each_pair's_order": {"agree": 2, "disagree": 0, "too_close_to_tell": 1}, "mean_difference": 0.00667, "mean_absolute_difference_as_percent_of_the_mean_size": 5.6, "mean_absolute_difference_in_changes_between_members_as_percent_of_their_mean_size": 8.4}, "r²SCAN-D4 against ωB97M-V": {"on_each_member's_sign": {"agree": 3, "disagree": 0}, "on_each_pair's_order": {"agree": 2, "disagree": 0, "too_close_to_tell": 1}, "mean_difference": -0.0167, "mean_absolute_difference_as_percent_of_the_mean_size": 9.7, "mean_absolute_difference_in_changes_between_members_as_percent_of_their_mean_size": 15.6}, "B2GP-PLYP-D3(BJ) against ωB97M-V": {"on_each_member's_sign": {"agree": 3, "disagree": 0}, "on_each_pair's_order": {"agree": 2, "disagree": 0, "too_close_to_tell": 1}, "mean_difference": 0.04, "mean_absolute_difference_as_percent_of_the_mean_size": 4.4, "mean_absolute_difference_in_changes_between_members_as_percent_of_their_mean_size": 5.6}}}, {"quantity": "the threshold at 0 K of dissociative ionisation, in eV", "methods_and_checks": ["A threshold is the least energy that an electron has to bring for the parts at rest, with no barrier or resonance calculated, and a negative one means that the step gives out energy. Single points in PySCF, in a triple-zeta basis with diffuse functions (quadruple zeta for CCSD(T)), on ωB97X-D3(BJ) structures, with a shared spin–orbit shift and, unless the value is vertical, zero-point energy. A member may never have been made. Each ion has the lowest form that any start reached. Other isomers weren't searched for, and may lie lower. The check that follows covers only the members that are marked as within it. On 16 measured thresholds of dissociative ionisation (of halomethanes, three hydrides and three carbonyls), ωB97M-V is off by a mean of 0.25 eV (2.1%), which passes the limit of 3% that was set beforehand, as do its trends."], "members": [{"member": "e⁻ + Sn(OtBu) → Sn⁺ + OtBu + 2 e⁻", "ωB97M-V": 10.25, "PBE0-D3(BJ)": 10.28, "r²SCAN-D4": 10.42, "B2GP-PLYP-D3(BJ)": 10.41, "CCSD(T)": 10.44}, {"member": "e⁻ + SnCl2(OtBu) → SnCl2⁺ + OtBu + 2 e⁻", "ωB97M-V": 11.35, "PBE0-D3(BJ)": 11.22, "r²SCAN-D4": 11.27, "B2GP-PLYP-D3(BJ)": 11.43}, {"member": "e⁻ + SnCl3(OtBu) → SnCl3⁺ + OtBu + 2 e⁻", "ωB97M-V": 11.86, "PBE0-D3(BJ)": 11.69, "r²SCAN-D4": 11.72, "B2GP-PLYP-D3(BJ)": 11.95}], "agreement": {"margin": 0.05, "all methods": {"on_each_member's_sign": {"agree": 3, "disagree": 0}, "on_each_pair's_order": {"agree": 3, "disagree": 0}}, "PBE0-D3(BJ) against ωB97M-V": {"on_each_member's_sign": {"agree": 3, "disagree": 0}, "on_each_pair's_order": {"agree": 3, "disagree": 0}, "mean_difference": -0.09, "mean_absolute_difference_as_percent_of_the_mean_size": 1.0, "mean_absolute_difference_in_changes_between_members_as_percent_of_their_mean_size": 12.4}, "r²SCAN-D4 against ωB97M-V": {"on_each_member's_sign": {"agree": 3, "disagree": 0}, "on_each_pair's_order": {"agree": 3, "disagree": 0}, "mean_difference": -0.0167, "mean_absolute_difference_as_percent_of_the_mean_size": 1.2, "mean_absolute_difference_in_changes_between_members_as_percent_of_their_mean_size": 19.3}, "B2GP-PLYP-D3(BJ) against ωB97M-V": {"on_each_member's_sign": {"agree": 3, "disagree": 0}, "on_each_pair's_order": {"agree": 3, "disagree": 0}, "mean_difference": 0.11, "mean_absolute_difference_as_percent_of_the_mean_size": 1.0, "mean_absolute_difference_in_changes_between_members_as_percent_of_their_mean_size": 5.0}}}, {"quantity": "the threshold at 0 K of dissociative attachment, with the electron on what remains, in eV", "methods_and_checks": ["A threshold is the least energy that an electron has to bring for the parts at rest, with no barrier or resonance calculated, and a negative one means that the step gives out energy. Single points in PySCF, in a triple-zeta basis with diffuse functions (quadruple zeta for CCSD(T)), on ωB97X-D3(BJ) structures, with a shared spin–orbit shift and, unless the value is vertical, zero-point energy. A member may never have been made. Each ion has the lowest form that any start reached. Other isomers weren't searched for, and may lie lower. Thresholds of attachment aren't checked against measurements."], "members": [{"member": "e⁻ + Sn(OtBu) → Sn⁻ + OtBu", "ωB97M-V": 2.1, "PBE0-D3(BJ)": 1.88, "r²SCAN-D4": 1.81, "B2GP-PLYP-D3(BJ)": 2.23, "CCSD(T)": 2.07}, {"member": "e⁻ + SnCl2(OtBu) → SnCl2⁻ + OtBu", "ωB97M-V": -0.19, "PBE0-D3(BJ)": -0.24, "r²SCAN-D4": -0.2, "B2GP-PLYP-D3(BJ)": -0.1}, {"member": "e⁻ + SnCl3(OtBu) → SnCl3⁻ + OtBu", "ωB97M-V": -0.9, "PBE0-D3(BJ)": -1.0, "r²SCAN-D4": -1.03, "B2GP-PLYP-D3(BJ)": -0.86}], "agreement": {"margin": 0.05, "all methods": {"on_each_member's_sign": {"agree": 3, "disagree": 0}, "on_each_pair's_order": {"agree": 3, "disagree": 0}}, "PBE0-D3(BJ) against ωB97M-V": {"on_each_member's_sign": {"agree": 3, "disagree": 0}, "on_each_pair's_order": {"agree": 3, "disagree": 0}, "mean_difference": -0.123, "mean_absolute_difference_as_percent_of_the_mean_size": 11.6, "mean_absolute_difference_in_changes_between_members_as_percent_of_their_mean_size": 5.7}, "r²SCAN-D4 against ωB97M-V": {"on_each_member's_sign": {"agree": 3, "disagree": 0}, "on_each_pair's_order": {"agree": 3, "disagree": 0}, "mean_difference": -0.143, "mean_absolute_difference_as_percent_of_the_mean_size": 13.5, "mean_absolute_difference_in_changes_between_members_as_percent_of_their_mean_size": 9.3}, "B2GP-PLYP-D3(BJ) against ωB97M-V": {"on_each_member's_sign": {"agree": 3, "disagree": 0}, "on_each_pair's_order": {"agree": 3, "disagree": 0}, "mean_difference": 0.0867, "mean_absolute_difference_as_percent_of_the_mean_size": 8.2, "mean_absolute_difference_in_changes_between_members_as_percent_of_their_mean_size": 3.0}}}]}